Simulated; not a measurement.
{"formula": "BaAgAuF6", "space_group": "C2", "property": "electric field gradients and quadrupole couplings", "method": {"name": "r²SCAN", "program": "dft", "known_error": "These runs use's own PAW data, which differ from the ground state's."}, "notes": ["The gradients are for atoms at rest. Vzz is the tensor's principal value of largest size. A coupling is the size of eQVzz/h, for the isotope's tabulated quadrupole moment Q (Stone, IAEA, INDC(NDS)-0833, 2021). A site's number counts its element's sites in the structure's order.", "Spin–orbit coupling is left out, which can move the gradients at and beside Au. In our tests it moved some heavy elements' by next to nothing, and Bi's in Bi₂Se₃ by over half.", "The remaining notes are on the crystal's structure and ground state.", "r²SCAN puts Cu's and Ag's filled d levels too high, so such a compound's gap is typically 1 to 2 eV too narrow, and can close."], "caution": "Some of these results are doubtful; see the notes after them.", "structure": {"cell": {"a": 8.049, "b": 5.783, "c": 7.74, "beta": 120.33}, "sites": [["Ag", "2a", 0, 0, 0], ["Ba", "2b", 0, 0.7014, 0.5], ["Au", "2a", 0, 0.5026, 0], ["F", "4c", 0.134, 0.9891, 0.3207], ["F", "4c", 0.1599, 0.5063, 0.8777], ["F", "4c", 0.2217, 0.5043, 0.2668]], "relaxed_in": "r²SCAN", "starting_structure": "a calculated one from the Alexandria database"}, "values": {"sites": {"Ag": {"Vzz_1e21_V_per_m2": -14.3, "asymmetry": 0.9}, "Ba": {"Vzz_1e21_V_per_m2": -5.47, "asymmetry": 0.6, "isotope": "137Ba", "quadrupole_coupling_size_MHz": 31.2, "highest_NQR_line_MHz": 16.5}, "Au": {"Vzz_1e21_V_per_m2": -14.1, "asymmetry": 0.31, "Vzz_axis": "along b", "isotope": "197Au", "quadrupole_coupling_size_MHz": 186, "highest_NQR_line_MHz": 94.4}, "F1": {"Vzz_1e21_V_per_m2": 7.64, "asymmetry": 0.44}, "F2": {"Vzz_1e21_V_per_m2": 21.7, "asymmetry": 0.09}, "F3": {"Vzz_1e21_V_per_m2": 22.7, "asymmetry": 0.07}}}, "ground_state": {"method": "r²SCAN", "program": "dft", "energy_above_hull_meV_per_atom": 73, "magnetic_order": "none"}, "notes_on_the_results": {"notes": ["By Löwdin's projections in the DFT code, Au's d orbitals hold 8.87 electrons, and dxy + dx²−y² − (dxz + dyz)/2 − dz² is −0.81, with z along the axis of Vzz. These counts move charge from anions to cations, so they compare only between sites with like neighbours, and to about 0.03 electron. A positive imbalance makes Vzz more positive, but uneven p orbitals, which aren't counted, often outweigh it.", "The gradient at Au is less sure than the known error says. Those of linear gold(I) were 11 to 38% too small, and those of square-planar gold(III) up to 1.9 mm/s off, most of all where the measured one is near zero.", "Where the asymmetry is near 1, Vzz's sign and axis say little.", "The remaining notes are on the crystal's structure and ground state.", "The crystal's relaxation began in space group P1 with 9 atoms in the primitive cell, and ended within 0.03 Å of the higher symmetry of space group C2."]}, "run_times": {"this_property": ["r²SCAN single point with electric field gradients (9 atoms, 280 k-points): 38 s on 4 vCPUs (Intel Xeon).", "r²SCAN single point (9 atoms, 280 k-points): 19 s on 16 vCPUs (AMD EPYC).", "Together these used 7.6 vCPU-minutes."]}}